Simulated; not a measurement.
{"formula": "Ag2GaAlTe4", "space_group": "I-4", "property": "point defect", "of": {"defect": "N on Te's site"}, "method": {"name": "DD-RSH-CAM supercell at one k-point, with the atoms held where r²SCAN+rVV10 left them after a search in PBEsol, and corrected for its size", "program": "VASP 6.6.1, with our DFT code for the band gap and the permittivities, and pydefect 0.10.1 for the correction", "known_error": "Four deep acceptors' levels were 0.4 to 1.2 eV deeper than measured."}, "notes": ["Charges from +1 to −1 were calculated, in a supercell of 48 atoms whose images lie 11.7 Å apart. There, at one mean-value k-point, away from Γ, VASP relaxed seven defect structures with PBEsol, and then, with r²SCAN+rVV10, the best at each charge that the defect held. A relaxation stops, often at its first step in the second functional, once it is predicted to gain under 4 meV more in the first or 8 meV in the second, and that gain is counted. One that runs out of steps may have up to 50 meV left. The size correction (after Kumagai and Oba) uses a static permittivity of 10.6 to 10.8 by axis.", "Only the nearest neighbours are listed, so longer bonds may be left out.", "A shallow level's depth isn't the hybrid's own, since the model takes its mass and permittivity from the study in r²SCAN.", "The remaining notes are on the crystal's structure and ground state.", "r²SCAN+rVV10 puts Cu's and Ag's filled d levels too high, so such a compound's gap is typically 0.6 to 1.1 eV too narrow, and can close.", "With spin–orbit coupling a gap in r²SCAN+rVV10 is usually too narrow, so it needn't be nearer the real one than the gap without."], "caution": "Some of these results are doubtful; see the notes after them.", "values": {"host_band_gap_eV": 1.97, "stable_charges": [0, -1], "transition_levels": [{"charges": "0/-1", "above_valence_band_eV": 0.05, "below_conduction_band_eV": 1.92, "kind": "shallow acceptor"}]}, "structure": {"cell": {"a": 6.339, "c": 12.021}, "sites": [["Ag", "2a", 0, 0, 0], ["Ag", "2c", 0, 0.5, 0.25], ["Ga", "2b", 0, 0, 0.5], ["Al", "2d", 0, 0.5, 0.75], ["Te", "8g", 0.2305, 0.25, 0.6254]], "relaxed_in": "r²SCAN+rVV10", "starting_structure": "a calculated one from the Open Quantum Materials Database"}, "ground_state": {"method": "r²SCAN+rVV10", "program": "our DFT code", "energy_above_hull_meV_per_atom": 1, "magnetic_order": "none"}, "notes_on_the_results": {"notes": ["VASP then ran DD-RSH-CAM on two of the defect's structures and on the perfect cell, with the atoms held. Those are the states that were stable in r²SCAN or might become so, and the hybrid hasn't tested any other charge. The valence-band top is the perfect cell's highest level, moved by r²SCAN's step from its k-point to the true top, and the gap of 2.0 eV is DD-RSH-CAM's by our DFT code. These values leave out spin–orbit coupling, which narrows the ground state's gap by 0.17 eV. DD-RSH-CAM's share of exact exchange falls from 100% at short range to 12% at long range, which is the inverse of the crystal's electronic permittivity, and is half way between at 0.4 Å.", "As the Fermi level rises through the gap, the defect's charge goes from 0 to −1. (0/−1) is shallow: no deeper state of its hole was found, and a hydrogen-like model with a calculated band mass of 0.4 free-electron masses binds it by roughly 0.048 eV. No positive state was found to be stable in the gap.", "Counting from the valence-band top, the study from r²SCAN+rVV10's energies, in HSE06's gap of 1.6 eV, has (0/−1) shallow, about 0.048 eV from the valence-band top by a hydrogen-like model.", "At a charge of −1, it has 1 Al at 1.83 Å, 1 Ga at 1.91 Å and 2 Ag at 2.27 Å, where Te had 1 Al at 2.62 Å, 1 Ga at 2.63 Å and 2 Ag at 2.77 Å, and lies 0.4 Å off the site, and 2 Ag atoms have moved 0.8 Å towards the defect's site.", "In DD-RSH-CAM some of the charge is in a band at a charge of 0, so that state is left out.", "These further numbers aren't settled. A state at a charge of 0 isn't counted, since some of the charge is in a band. If it is counted, then by DD-RSH-CAM's own states, at 0 and −1, (0/−1) lies 0.02 eV above the valence-band top. The energy of so spread a hole depends on the cell. At its one k-point, the perfect crystal's highest filled level lies 0.29 eV below the valence-band top, and the hole gains up to 0.19 eV by exchange with itself."]}, "run_times": {"this_property": ["Our DFT code, r²SCAN DFPT permittivity and Born charges with their ground state (8 atoms, 5×5×5 k-mesh, 7×7×7 k-mesh for the density and further k-points of its own for the field's response): 50 s on 16 vCPUs (AMD EPYC).", "Our DFT code, RPA@r²SCAN dielectric matrix at one q-point with its ground state (8 atoms, 4 k-points, 1,008 empty bands, 150 eV screening cutoff): 24 s on 16 vCPUs (AMD EPYC).", "Our DFT code, DD-RSH-CAM single point (8 atoms, 75 k-points): 62 s on 16 vCPUs (AMD EPYC).", "Our DFT code, DD-RSH-CAM's screened stand-in single point with band energies (8 atoms, 75 k-points, bands at 4 k-points): 2.0 min on 16 vCPUs (AMD EPYC).", "Our DFT code, r²SCAN single point, 2 runs (8 atoms): 11 s (36 k-points) and 14 s (144 k-points) on 4 vCPUs.", "Our DFT code, r²SCAN single point with band energies, 3 runs (8 atoms): from 9 s (75 k-points, bands at 4 k-points) to 19 s (36 k-points, bands at 62 k-points) on 4 vCPUs (AMD EPYC), summing to 39 s.", "Our DFT code, HSE06 single point with band energies (8 atoms, 75 k-points, bands at 4 k-points): 2.1 min on 16 vCPUs (AMD EPYC).", "Our DFT code, r²SCAN DFPT Γ-point phonons, permittivity and Born charges with their ground state (8 atoms, 5×5×5 k-mesh, 7×7×7 k-mesh for the density and further k-points of its own for the field's response): 86 s on 16 vCPUs (AMD EPYC).", "pydefect, finite-size charge corrections, 7 runs: 2 to 3 s each on 4 vCPUs, summing to 15 s.", "Its runs, timed or not, include those on the perfect crystal, and the semilocal search for the defect's structures."]}}